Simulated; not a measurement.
{"formula": "Ba2La2Co4O11", "space_group": "P2/m", "property": "altermagnetism and spin splitting", "method": {"name": "r²SCAN+U (U = 2.3 eV on Co)", "program": "dft", "known_error": "Its classing of a given order agreed with a second analysis for all 137 antiferromagnets in our tests, so it is as sure as the calculated order and structure."}, "notes": ["The remaining notes are on the crystal's structure and ground state.", "r²SCAN+U can choose the wrong magnetic order, or give one to a crystal that really has none.", "With a U, an order of the d orbitals can distort a crystal far more than it really does."], "caution": "The crystal's structure or ground state is in some doubt; see the notes after the results.", "values": {"is_altermagnet": false, "largest_spin_moment_within_a_sphere_μB": 2.6}, "structure": {"cell": {"a": 7.723, "b": 3.963, "c": 7.918, "beta": 90.12}, "sites": [["Ba", "2m", 0.0001, 0, 0.752], ["La", "2m", 0.4986, 0, 0.7671], ["Co", "2n", 0.25, 0.5, 0.4992], ["Co", "2n", 0.2506, 0.5, 0.0008], ["O", "1b", 0, 0.5, 0], ["O", "1e", 0.5, 0.5, 0], ["O", "1f", 0, 0.5, 0.5], ["O", "2m", 0.2653, 0, 0.9997], ["O", "2m", 0.2976, 0, 0.5008], ["O", "2n", 0.2894, 0.5, 0.7264], ["O", "2n", 0.2939, 0.5, 0.2743]], "relaxed_in": "r²SCAN+U (U = 2.3 eV on Co)", "starting_structure": "a calculated one from the Open Quantum Materials Database"}, "ground_state": {"method": "r²SCAN+U", "program": "dft", "energy_above_hull_meV_per_atom": 18, "magnetic_order": "antiferromagnetic"}, "notes_on_the_results": {"notes": ["In the calculated order, spins are opposed in all of the Co1–Co1 pairs at 3.86 Å and in none of the Co2–Co2 pairs at 3.87 Å. An element's sites are numbered as they come in the structure. The real crystal's pattern can be another.", "It isn't an altermagnet, since a translation takes one spin's atoms to the other's, which makes the two spins' bands the same at every k-point. None of the orders that were searched is one.", "The remaining notes are on the crystal's structure and ground state.", "The crystal's structure is within 0.1 Å of space group Pmmm.", "The crystal's relaxation began in space group Pmmm with 19 atoms in the primitive cell, and didn't keep that symmetry.", "The crystal comes out as a metal with its U, which suits insulators: a U favours moments, and an order of charges or orbitals that would open a gap can be missed."]}}